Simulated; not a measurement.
{"formula": "YCuMg30O32", "space_group": "P4/mmm", "property": "effective masses", "method": {"name": "r²SCAN without spin–orbit coupling or phonons, as the bare bands' conductivity masses, averaged over each edge's carriers at 300 K", "program": "The DFT code and BoltzTraP2 26.3.1"}, "notes": ["A carrier's mass is the harmonic mean over directions.", "The distance to the next band is the least at one k-point, among the states within 0.1 eV of the edge.", "A density-of-states mass gives the effective density of states at 300 K, and can lie under the conductivity mass where a band isn't parabolic.", "Values are capped at 50 mₑ. A heavier mass is only rough, and the interpolation's noise can make it far too light.", "The calculated cell is nearly 32 copies of a smaller one. That folds the bands, so the next band can be the same one, brought from another wavevector.", "The remaining notes are on the crystal's structure and ground state.", "r²SCAN binds monovalent Cu in oxides too weakly against divalent Cu and the metal, by about 0.1 eV for each Cu atom in our test against measurement. So it makes Cu₂O unstable against CuO and Cu, though the real one is stable.", "r²SCAN puts Cu's and Ag's filled d levels too high, so such a compound's gap is typically 0.8 to 1.5 eV too narrow, and can close."], "caution": "Some of these results are doubtful; see the notes after them.", "structure": {"cell": {"a": 8.486, "c": 8.481}, "sites": [["Y", "1a", 0, 0, 0], ["Cu", "1c", 0.5, 0.5, 0], ["Mg", "1b", 0, 0, 0.5], ["Mg", "1d", 0.5, 0.5, 0.5], ["Mg", "2e", 0, 0.5, 0.5], ["Mg", "2f", 0, 0.5, 0], ["Mg", "4j", 0.2596, 0.2596, 0], ["Mg", "4k", 0.2519, 0.2519, 0.5], ["Mg", "8s", 0.2575, 0, 0.2557], ["Mg", "8t", 0.2536, 0.5, 0.2486], ["O", "2g", 0, 0, 0.2597], ["O", "2h", 0.5, 0.5, 0.2634], ["O", "4i", 0, 0.5, 0.2535], ["O", "4l", 0.2582, 0, 0], ["O", "4m", 0.2505, 0, 0.5], ["O", "4n", 0.2377, 0.5, 0], ["O", "4o", 0.2481, 0.5, 0.5], ["O", "8r", 0.2495, 0.2495, 0.2495]], "relaxed_in": "r²SCAN", "starting_structure": "a calculated one from the Materials Project"}, "values": {"electron_mass_mₑ": 0.37, "electron_density_of_states_mass_mₑ": 0.37, "effective_density_of_conduction_states_at_300_K_per_cm3": 5.6e+18, "distance_to_the_next_conduction_band_eV": 1.33, "hole_mass_mₑ": "over 50", "hole_masses_by_direction_mₑ": {"in the ab plane": "over 50", "along c": "over 50"}, "hole_density_of_states_mass_mₑ": 25, "effective_density_of_valence_states_at_300_K_per_cm3": 3.1e+21, "distance_to_the_next_valence_band_eV": 0.0}, "ground_state": {"method": "r²SCAN", "program": "dft", "energy_above_hull_meV_per_atom": 50, "magnetic_order": "none"}, "notes_on_the_results": {"notes": ["Holes: 93 mₑ in the ab plane and 86 along c, with a harmonic mean of 91. Their density-of-states mass, with all bands and valleys, is 24.8 mₑ. At the edge's own wavevector, the next band lies 0.03 eV lower. Among the states within 0.1 eV of the edge, that vertical distance falls to zero.", "The gap of these bands, 1.78 eV, is well under HSE06's with spin–orbit coupling, 3.34, so their edges may be other states than the real ones, or have other shapes."], "on_the_method": {"known_error": "We have no test on bands as narrow as its holes', whose masses depend strongly on the functional, and whose real carriers often hop as small polarons."}}, "run_times": {"this_property": ["r²SCAN single point with band energies, 5 runs (64 atoms, 3×3×3 k-mesh): from 17 s (bands at 18 k-points) to 3.9 min (bands at 320 k-points) on 16 vCPUs, summing to 9.0 min.", "BoltzTraP2, band interpolation and Boltzmann transport (64 atoms, 3 bands, 93 irreducible k-points): 2 s on 4 vCPUs (AMD EPYC).", "Together these used 2.4 vCPU-hours."]}}